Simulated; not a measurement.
{"formula": "Rb4K2BiAs", "space_group": "P-6m2", "property": "spin–orbit splittings at the band edges", "method": {"name": "r²SCAN with spin–orbit coupling", "program": "dft", "known_error": "In our tests on 11 semiconductors with no atom heavier than tellurium, r²SCAN's split-off energies were typically 5% under the measured ones (in Carrier and Wei, arXiv:cond-mat/0403409), while its gaps are usually too narrow, and its spin splittings have had only one test against measurement (Sakano et al., arXiv:1205.3005)."}, "notes": ["The bands, and so the gap, were made self-consistent with spin–orbit coupling, with no atom moved.", "The ground state's gap with the coupling is from another run, whose band edges were sought in another way.", "The remaining notes are on the crystal's structure and ground state.", "Without spin–orbit coupling, the gap in r²SCAN+rVV10 of a compound of Pb, Bi or Po can be far wider than the real one, as it is in PbTe and Bi₂Te₃.", "With spin–orbit coupling a gap in r²SCAN+rVV10 is usually too narrow, so it needn't be nearer the real one than the gap without."], "caution": "Some of these results are doubtful; see the notes after them.", "structure": {"cell": {"a": 6.041, "c": 11.082}, "sites": [["Rb", "2g", 0, 0, 0.3403], ["Rb", "2h", "1/3", "2/3", 0.1752], ["K", "1e", "2/3", "1/3", 0], ["K", "1f", "2/3", "1/3", 0.5], ["Bi", "1a", 0, 0, 0], ["As", "1d", "1/3", "2/3", 0.5]], "relaxed_in": "r²SCAN+rVV10", "starting_structure": "a calculated one from the Open Quantum Materials Database"}, "values": {"r²SCAN_gap_without_the_coupling_eV": 0.31, "r²SCAN_gap_with_the_coupling_eV": 0.08, "valence_top_at": "Γ", "conduction_bottom_at": "Γ", "valence_spin_splitting_meV": 0, "valence_spin_splitting_coefficient_α_eV_Å": "under 0.05", "conduction_spin_splitting_meV": 0, "conduction_spin_splitting_coefficient_α_eV_Å": "under 0.05"}, "ground_state": {"method": "r²SCAN+rVV10", "program": "dft", "energy_above_hull_meV_per_atom": 12, "magnetic_order": "none"}, "notes_on_the_results": {"notes": ["In so narrow a gap the coupling may have inverted the bands, which this calculation doesn't check.", "Without the coupling, neither edge is a threefold level that lies clear of the other bands, so no split-off energy is given.", "Spins at the valence edge: the band's two branches lie within 1 meV of each other. Near Γ they have no splitting that is linear in k, or one with a coefficient under 0.05 eV Å.", "Spins at the conduction edge: the band's two branches lie within 1 meV of each other. Near Γ they have no splitting that is linear in k, or one with a coefficient under 0.05 eV Å.", "The remaining notes are on the crystal's structure and ground state.", "Spin–orbit coupling takes the ground state's density of states at the Fermi level from 0.00 to 0.19 per eV per atom."]}, "run_times": {"this_property": ["r²SCAN single point, 2 runs (8 atoms): 14 s (32 k-points) and 16 s (144 k-points) on 4 vCPUs (Intel Xeon).", "r²SCAN single point with band energies, 2 runs (8 atoms, 75 k-points): 16 s (bands at 21 k-points) and 25 s (bands at 56 k-points) on 4 vCPUs (Intel Xeon).", "r²SCAN+SOC single point with band energies (8 atoms, 75 k-points, with a search for the band edges over many further k-points): 19 s on 16 vCPUs (AMD EPYC).", "Together these used 9.8 vCPU-minutes."]}}